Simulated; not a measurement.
{"series": "Splitting the dimer of MF5, in the gas", "what_changes": "the central atom, M", "about": "These values are gathered from the members' own records, and the series may have further members that aren't given here. A pair of members is compared in the methods that have both. The methods disagree on it if two put it in opposite orders, each by more than any stated margin, and it's otherwise too close to tell if one is within that margin. Signs are counted likewise. A percentage is null where the mean size is within the margin. Agreement between methods doesn't show that they're right.", "quantities": [{"quantity": "the reaction's enthalpy at 298 K, in kJ/mol", "methods_and_checks": ["Single points, in Gaussian bases, on PBE0-D3(BJ) structures, with shared vibrational and spin–orbit terms. CCSD(T) is in a triple-zeta basis, with MP2's correction to quadruple zeta. A member may never have been made. The check that follows covers only the members that are marked as within it. On 20 measured enthalpies of splitting dimers (halides of Li, Na, K, Al, Ga, In, Sn and Fe, and Al2Me6), ωB97M-V is off by a mean of 5 kJ/mol (3.1%), and passes the marks that were set beforehand."], "members": [{"member": "NbF5", "note": "The dimer is bridged by 2 F.", "ωB97M-V": 93.3, "PBE0-D3(BJ)": 72.0, "r²SCAN-D4": 86.5, "ωB97M(2)": 97.3, "CCSD(T)": 104.3}, {"member": "TaF5", "note": "The dimer is bridged by 2 F.", "ωB97M-V": 109.3, "PBE0-D3(BJ)": 86.3, "r²SCAN-D4": 100.7, "ωB97M(2)": 114.3, "CCSD(T)": 117.0}, {"member": "MoF5", "note": "The dimer is bridged by 2 F. In ωB97M-V the broken-symmetry singlet (a mixture of spins, with ⟨S²⟩ = 1.00 in ωB97M-V) of [MoF5]2 is only 0 kJ/mol higher, which is too little to be sure of its spin. ", "ωB97M-V": 119.3, "PBE0-D3(BJ)": 100.1, "r²SCAN-D4": 116.0, "ωB97M(2)": 128.0, "CCSD(T)": 134.3}, {"member": "WF5", "note": "The dimer is bridged by 2 F. In ωB97M-V the broken-symmetry singlet (a mixture of spins, with ⟨S²⟩ = 1.00 in ωB97M-V) of [WF5]2 is only 1 kJ/mol higher, which is too little to be sure of its spin. ", "ωB97M-V": 147.5, "PBE0-D3(BJ)": 126.4, "r²SCAN-D4": 143.1, "ωB97M(2)": 155.9, "CCSD(T)": 156.4}], "agreement": {"margin": 4.0, "all methods": {"on_each_member's_sign": {"agree": 4, "disagree": 0}, "on_each_pair's_order": {"agree": 6, "disagree": 0}}, "PBE0-D3(BJ) against ωB97M-V": {"on_each_member's_sign": {"agree": 4, "disagree": 0}, "on_each_pair's_order": {"agree": 6, "disagree": 0}, "mean_difference": -21.1, "mean_absolute_difference_as_percent_of_the_mean_size": 18.0, "mean_absolute_difference_in_changes_between_members_as_percent_of_their_mean_size": 6.7}, "r²SCAN-D4 against ωB97M-V": {"on_each_member's_sign": {"agree": 4, "disagree": 0}, "on_each_pair's_order": {"agree": 6, "disagree": 0}, "mean_difference": -5.77, "mean_absolute_difference_as_percent_of_the_mean_size": 4.9, "mean_absolute_difference_in_changes_between_members_as_percent_of_their_mean_size": 10.6}, "ωB97M(2) against ωB97M-V": {"on_each_member's_sign": {"agree": 4, "disagree": 0}, "on_each_pair's_order": {"agree": 6, "disagree": 0}, "mean_difference": 6.53, "mean_absolute_difference_as_percent_of_the_mean_size": 5.6, "mean_absolute_difference_in_changes_between_members_as_percent_of_their_mean_size": 10.1}, "CCSD(T) against ωB97M-V": {"on_each_member's_sign": {"agree": 4, "disagree": 0}, "on_each_pair's_order": {"agree": 6, "disagree": 0}, "mean_difference": 10.7, "mean_absolute_difference_as_percent_of_the_mean_size": 9.1, "mean_absolute_difference_in_changes_between_members_as_percent_of_their_mean_size": 13.9}}}]}